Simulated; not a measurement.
{"formula": "NHS2O4F2", "space_group": "P2_1", "property": "relaxed structure and formation energy", "method": {"name": "r²SCAN+rVV10", "program": "dft", "known_error": "On molecular and organic crystals with hydrogen in our tests, none with a Hubbard U, it put 14 formation energies 0.1 eV per atom below their measured enthalpies, and made volumes 5% too small, on average. Its competing phases and elements may have used any of our builds. Put on one zero, their energies agreed within 0.13 meV per atom in nine of ten, but about one magnetic run in fifty ended in another state."}, "notes": ["A learned potential took the relaxation's first steps, and DFT finished it. No distortion of lower symmetry was looked for, except any that an order of spins or orbitals brings, so the crystal may be unstable against one.", "The hull is built from a list of measured and predicted phases of these elements, in the same method. Most of those were relaxed by a learned potential and then loosely by DFT, which in a few left the potential's cell as it was.", "The cohesive energy is relative to free atoms, and not to free molecules.", "A label such as S1 counts that element's sites, in the structure's order.", "Our list of phases has no other structure of this formula, so none was compared.", "In a crystal of molecules, the gap in r²SCAN+rVV10 was typically 35 to 45% narrower than by G₀W₀ in our tests."], "values": {"formation_energy_eV_per_atom": -1.196, "energy_above_hull_meV_per_atom": 75, "cohesive_energy_eV_per_atom": 3.84, "band_gap_eV": 6.86, "gap_is_direct": false, "least_direct_gap_eV": 6.94, "density_g_per_cm3": 2.39, "volume_Å3_per_atom": 12.6, "magnetic_order": "none", "dimensions_of_bonding": 0, "is_polar": true, "nearest_neighbours_Å": {"N–H": 1.03, "S–O": 1.41, "S–F": 1.55}, "neighbours": {"N": "1 H at 1.03 Å and 2 S at 1.63 and 1.65 Å (S–N–S 124°)", "H": "1 N at 1.03 Å, facing 1 O at 1.81 Å (N–H···O 170°)", "S1 and S2": "2 O at 1.41 to 1.42 Å, 1 F at 1.55 to 1.56 Å and 1 N at 1.63 to 1.65 Å", "O1, O2, O3 and O4": "1 S at 1.41 to 1.42 Å", "F1 and F2": "1 S at 1.55 to 1.56 Å"}, "lowest_mixture_of_other_formulas": [{"formula": "SO2F2", "space_group": "P4_12_12", "share_of_atoms": 0.5, "formation_energy_eV_per_atom": -1.669, "structure_is_from": "the Materials Project"}, {"formula": "H2SO4", "space_group": "P2_1/c", "share_of_atoms": 0.35, "formation_energy_eV_per_atom": -1.233, "structure_is_from": "the Materials Project"}, {"formula": "N2", "space_group": "P4_2/mnm", "share_of_atoms": 0.1, "formation_energy_eV_per_atom": -0.047, "structure_is_from": "the Materials Project"}, {"formula": "S", "share_of_atoms": 0.05}], "energy_above_that_mixture_meV_per_atom": 75}, "structure": {"cell": {"a": 5.163, "b": 7.558, "c": 6.626, "beta": 102.97}, "sites": [["N", "2a", 0.1475, 0, 0.2422], ["H", "2a", 0.0483, 0.4629, 0.781], ["S", "2a", 0.2214, 0.1918, 0.3605], ["S", "2a", 0.3252, 0.9075, 0.0977], ["O", "2a", 0.0038, 0.236, 0.4477], ["O", "2a", 0.2156, 0.739, 0.0395], ["O", "2a", 0.3374, 0.3088, 0.2392], ["O", "2a", 0.4033, 0.4353, 0.8067], ["F", "2a", 0.2645, 0.0255, 0.9008], ["F", "2a", 0.4523, 0.1295, 0.5398]], "relaxed_in": "r²SCAN+rVV10", "before_relaxation": {"source": "a calculated one from the Materials Project", "space_group": "P2_1", "cell": {"a": 5.297, "b": 7.978, "c": 6.926, "beta": 100.36}, "sites": [["N", "2a", 0.1531, 0, 0.2486], ["H", "2a", 0.0414, 0.476, 0.7799], ["S", "2a", 0.229, 0.1813, 0.3666], ["S", "2a", 0.3236, 0.904, 0.1048], ["O", "2a", 0.0094, 0.2278, 0.4452], ["O", "2a", 0.2024, 0.7477, 0.051], ["O", "2a", 0.3629, 0.2905, 0.2581], ["O", "2a", 0.4112, 0.4212, 0.8135], ["F", "2a", 0.2734, 0.0185, 0.9149], ["F", "2a", 0.4361, 0.1126, 0.5426]]}}, "notes_on_the_results": {"notes": ["Through its 1 N, 2 O and 1 F, each S shares a corner with 1 S (S–N–S 124°).", "The strongest bonds, judged by their lengths, form separate NHS₂O₄F₂ groups, and the shortest contact between those is H–O at 1.81 Å. Between atoms other than H it is N–O at 2.83 Å.", "The formation energy is relative to N₂ molecules, H₂ molecules, orthorhombic S₈, O₂ molecules and F₂ molecules.", "No moments survive from a start with parallel spins.", "The band gap is indirect, from the zone-boundary point k = (0.5, 0, 0) to Γ. The least direct gap lies at Γ. Here k is in the reciprocal axes of the conventional cell."]}, "run_times": {"relaxation_and_ground_state": ["The learned potential PET-MAD, first guess at the structure, which DFT may not use (20 atoms): 12 s on 4 vCPUs (Intel Xeon).", "r²SCAN+rVV10 single point (20 atoms, 36 k-points, spin-polarised): 11 s on 16 vCPUs (Intel Xeon).", "r²SCAN+rVV10 relaxation, 2 runs (20 atoms): 8 s (160 k-points, 2 steps) and 34 s (36 k-points, 13 steps) on 16 vCPUs.", "r²SCAN+rVV10 single point with band energies, 2 runs (20 atoms, 45 k-points): 6 s (bands at 21 k-points) and 16 s (bands at 109 k-points) on 16 vCPUs (AMD EPYC).", "Together these used 21 vCPU-minutes."]}}